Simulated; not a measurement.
{"material": "Ta₅Si₃ on GaN(000-1)", "family": "contacts to nitride semiconductors", "design": {"semiconductor": "GaN", "face": "(000-1)", "contact": "Ta5Si3"}, "name": "Ta₅Si₃ on GaN(000-1)", "semiconductor": "GaN", "semiconductor_face": "(000-1)", "contact": "Ta5Si3", "contact_structure": "relaxed from COD 1528331", "contact_space_group": "I4/mcm", "spin": "none, so any magnetic order is left out", "terminating_element": null, "segregated_element": null, "method": "Periodic cells of alternating semiconductor and contact, each with two interfaces and its own orientation of the contact, which takes the strain. The learned potential PET-MAD chose each cell's endings and arrangement. Our DFT code then relaxed all but the semiconductor's middle in r²SCAN (PAW, 480 eV). A barrier joins r²SCAN's Fermi level to the bulk's HSE06 band edges through the electrostatic potential in that middle, with spin–orbit coupling in the valence edge. It is the named face's, and the interface energy is the mean of that face's and the opposite one's. The interface energy is against the bulk semiconductor and the strained contact, whose strain energy is the learned potential's, at the chemical potentials given, which are in the middle of any range that is left free, and against the pure element for any added atoms. That with no reservoir has each cell at the potentials that favour it least, of those that the two crystals allow. A relaxation has settled once its forces are under 0.12 eV/Å and the next step promises under 0.03 eV, or once they are under 0.35 eV/Å and two steps have gained under 0.03 eV.", "check_against_measurements": {"summary": "This method failed its comparison with measurements on such contacts. Against published electron barriers of 13 contacts on GaN and AlN, it was 1.16 eV off (root mean square), though studies of n-type and p-type layers differ by more than that among themselves. Within one study, the difference between two contacts was 1.00 eV off, which is worse than the 0.42 eV of predicting none. AlGaN₂, BN, most compounds and interface energies are unchecked. That comparison came before the search was made to favour stoichiometric faces, and a rerun of most of its cases was still worse than predicting none. The calculated gaps of GaN and AlN are 3.15 and 5.61 eV, against a measured 3.43 (Liu et al., MRS Proceedings) and 6.02 (Physical Review B 82, 075208, 2010). So these values are this method's, and aren't known to be a real contact's.", "properties": {}}, "notes": ["on this polar face the barrier is rough, as the potential's slope in the semiconductor's middle is followed in a straight line to the face", "every interface is clean and at 0 K; the search lets the outer 3 to 4 Å of each crystal mix, which for a reactive metal can take up most or all of the contact, as that may be only 11 Å thick", "the search is short and can miss the lowest arrangement, and the barriers have no image lowering or band bending", "the k-mesh is shifted to leave out the zone's centre, so states at a band's very edge aren't sampled; a negative barrier means that the Fermi level lies in the band, and its size is rough", "VASP supplied the band edges' small steps from the k-mesh to the true extrema, and the spin–orbit shift", "in choosing the cells, any more or less N than a stoichiometric face has was priced at whichever end of the semiconductor's range of chemical potentials favours it least", "the search could add or remove outer atoms, so the element that meets the contact needn't be the one that usually ends this face"], "caution": "Some of these results are doubtful; see the notes after them.", "electron_barrier_eV": 0.63, "hole_barrier_eV": 2.52, "hse06_band_gap_eV": 3.15, "interface_energy_J_per_m2": 2.25, "interface_energy_with_no_reservoir_J_per_m2": 2.69, "values_are": "means over the cells", "cells_without_a_result": 0, "barrier_standard_error_eV": 0.19, "barrier_standard_error_is": "from the 0.27 eV by which such a contact's cells usually scatter", "chemical_potentials_against_the_elements_eV": {"Ga": -0.65, "N": -0.65, "Ta": -0.53, "Si": -0.89}, "cells": [{"contact_face": "(103)", "contact_strains_percent": [-2.3, -3.5], "area_angstrom2": 70.4, "formula": "Ga72N73Si20Ta35", "electron_barrier_eV": 0.76, "hole_barrier_eV": 2.39, "interface_energy_J_per_m2": 2.71, "rough_electron_barrier_at_the_opposite_face_eV": 0.83, "depth_of_the_deepest_atom_whose_bonding_differs_from_the_bulks_angstrom": 5.2, "k_mesh": [4, 2, 1], "largest_force_eV_per_angstrom": 0.042, "relaxation_settled": true, "thickest_mixed_layer_angstrom": 0.2, "contact_atoms": 55, "contact_atoms_over_3.6_angstrom_from_the_semiconductors": 34, "structure_from_the_learned_potential": {"lattice_angstrom": [[-3.188, 5.523, 0.0], [-7.971, -8.284, 0.0], [2.381, -0.73, 36.387]], "species": ["Si", "Ta", "Ta", "Si", "Ta", "Ta", "Si", "Ta", "Ta", "Si", "Ta", "Si", "Ta", "Ta", "Si", "Ta", "Ga", "N", "N", "Ga", "Ga", "Ga", "N", "Ga", "Ga", "Ga", "N", "N", "N", "N", "Ga", "N", "Ga", "N", "Ga", "Ga", "Ga", "N", "Ga", "Ga", "Ga", "N", "N", "N", "N", "N", "N", "Ga", "Ga", "Ga", "Ga", "Ga", "Ga", "Ga", "Ga", "Ga", "N", "N", "N", "N", "N", "N", "N", "N", "Ga", "Ga", "Ga", "Ga", "Ga", "Ga", "Ga", "Ga", "N", "N", "N", "N", "N", "N", "N", "N", "Ga", "Ga", "Ga", "Ga", "Ga", "Ga", "Ga", "Ga", "N", "N", "N", "N", "N", "N", "N", "N", "Ga", "Ga", "Ga", "Ga", "Ga", "Ga", "Ga", "Ga", "N", "N", "N", "N", "N", "N", "N", "N", "Ga", "Ga", "Ga", "Ga", "Ga", "Ga", "Ga", "Ga", "N", "N", "N", "N", "N", "N", "N", "N", "Ga", "Ga", "Ga", "Ga", "Ga", "Ga", "Ga", "Ga", "N", "N", "N", "N", "N", "N", "N", "N", "Ga", "Ga", "Ga", "Ga", "Ga", "Ga", "Ga", "N", "Ga", "N", "N", "N", "N", "N", "N", "N", "Ta", "N", "Si", "Ta", "Si", "Ta", "Ta", "Ta", "Si", "Ta", "Ta", "Ta", "Si", "Si", "Ta", "Ta", "Ta", "Si", "Ta", "Si", "Ta", "Si", "Ta", "Ta", "Ta", "Si", "Ta", "Si", "Ta", "Si", "Ta", "Ta", "Ta", "Si", "Ta", "Si", "Ta", "Si", "Ta", "Ta"], "cartesian_positions_angstrom": [[-1.089, -1.301, -15.645], [-5.551, -0.459, -15.638], [-7.279, -5.202, -15.3], [-5.715, -3.109, -15.222], [-3.125, -2.798, -15.128], [-8.034, -1.958, -14.78], [-1.607, 2.09, -14.596], [-7.766, -7.903, -14.322], [-2.718, -0.122, -13.939], [-9.144, -4.029, -13.828], [-4.368, -4.847, -13.691], [-4.982, 1.161, -13.444], [-3.532, 3.309, -13.322], [-5.114, -1.558, -13.194], [-6.329, -6.313, -13.116], [-6.854, -3.835, -12.779], [-8.014, -8.244, -11.47], [-3.246, 3.476, -11.31], [-6.387, -1.953, -10.0], [-3.265, -0.282, -11.116], [-6.387, -0.161, -10.863], [-4.816, -2.969, -10.81], [-7.9, -4.574, -10.961], [-4.896, 2.474, -10.93], [-6.309, -5.696, -10.691], [-9.579, -5.636, -10.668], [-1.609, 0.665, -10.508], [-3.176, -2.055, -10.161], [-9.718, -1.998, -10.094], [-4.747, 0.734, -10.137], [-8.037, -2.825, -10.272], [-4.775, -4.766, -10.017], [-1.629, 0.726, -8.498], [-9.633, -5.572, -8.754], [-4.779, 0.82, -8.19], [-3.171, -1.942, -8.191], [-9.679, -1.901, -8.092], [-8.04, -2.84, -7.533], [-4.819, -4.68, -8.08], [-8.259, -4.797, -7.624], [-3.093, 3.549, -7.812], [-4.755, 2.668, -7.5], [-3.16, -0.074, -7.579], [-6.474, -5.581, -7.468], [-4.767, -2.831, -7.47], [-0.094, -0.07, -7.524], [-6.386, -0.057, -7.464], [-6.364, -1.905, -8.043], [-7.977, -2.753, -5.492], [-6.357, -0.011, -5.51], [-4.799, 2.731, -5.501], [-6.363, -5.539, -5.474], [-4.768, -2.777, -5.509], [-3.163, -0.002, -5.581], [-9.562, -5.469, -5.536], [-0.058, 0.019, -5.514], [-9.589, -1.861, -4.894], [-4.767, -4.619, -4.882], [-3.186, -1.839, -4.897], [-7.931, -4.58, -4.838], [-6.372, -1.853, -4.892], [-4.762, 0.896, -4.894], [-3.224, 3.698, -4.875], [-1.618, 0.957, -4.888], [-9.565, -1.841, -2.917], [-4.783, -4.602, -2.917], [-3.188, -1.841, -2.917], [-7.971, -4.602, -2.917], [-6.377, -1.841, -2.917], [-4.783, 0.92, -2.917], [-3.188, 3.682, -2.917], [-1.594, 0.92, -2.917], [-7.971, -2.761, -2.277], [-6.377, 0.0, -2.277], [-4.783, 2.761, -2.277], [-6.377, -5.522, -2.277], [-4.783, -2.761, -2.277], [-3.188, 0.0, -2.277], [-9.565, -5.522, -2.277], [0.0, 0.0, -2.277], [-7.971, -2.761, -0.32], [-6.377, 0.0, -0.32], [-4.783, 2.761, -0.32], [-6.377, -5.522, -0.32], [-4.783, -2.761, -0.32], [-3.188, 0.0, -0.32], [-9.565, -5.522, -0.32], [0.0, 0.0, -0.32], [-9.565, -1.841, 0.32], [-4.783, -4.602, 0.32], [-3.188, -1.841, 0.32], [-7.971, -4.602, 0.32], [-6.377, -1.841, 0.32], [-4.783, 0.92, 0.32], [-3.188, 3.682, 0.32], [-1.594, 0.92, 0.32], [-9.565, -1.841, 2.277], [-4.783, -4.602, 2.277], [-3.188, -1.841, 2.277], [-7.971, -4.602, 2.277], [-6.377, -1.841, 2.277], [-4.783, 0.92, 2.277], [-3.188, 3.682, 2.277], [-1.594, 0.92, 2.277], [-7.971, -2.761, 2.917], [-6.377, 0.0, 2.917], [-4.783, 2.761, 2.917], [-6.377, -5.522, 2.917], [-4.783, -2.761, 2.917], [-3.188, 0.0, 2.917], [-9.565, -5.522, 2.917], [0.0, 0.0, 2.917], [-7.971, -2.764, 4.858], [-6.364, 0.009, 4.858], [-4.775, 2.772, 4.863], [-6.389, -5.53, 4.848], [-4.774, -2.745, 4.854], [-3.176, 0.001, 4.868], [-9.577, -5.525, 4.878], [-0.011, -0.001, 4.867], [-9.576, -1.85, 5.499], [-4.792, -4.596, 5.449], [-3.173, -1.837, 5.54], [-7.978, -4.609, 5.504], [-6.375, -1.835, 5.488], [-4.76, 0.936, 5.513], [-3.197, 3.691, 5.554], [-1.596, 0.918, 5.555], [-4.805, -4.585, 7.358], [-9.582, -1.868, 7.433], [-4.731, 0.957, 7.451], [-6.378, -1.829, 7.424], [-7.983, -4.617, 7.442], [-3.153, -1.84, 7.494], [-3.214, 3.705, 7.511], [-1.607, 0.907, 7.514], [-6.377, 0.062, 7.953], [-4.771, -2.769, 8.044], [-6.362, -5.541, 8.042], [-7.975, -2.771, 8.041], [-1.622, 2.766, 8.115], [-3.202, -0.017, 8.205], [-0.007, 0.019, 8.213], [-4.767, 2.755, 8.249], [-6.371, 0.166, 9.824], [-4.784, -2.749, 9.954], [-6.332, -5.62, 9.954], [-7.928, -2.765, 9.977], [-1.656, 2.794, 10.033], [-3.259, -0.05, 10.189], [-7.959, -8.232, 10.198], [-6.343, -1.698, 10.329], [-4.741, 2.713, 10.26], [-7.936, -4.671, 10.518], [-4.804, -4.579, 10.64], [-9.461, -1.868, 10.771], [-1.688, 0.961, 10.775], [-3.216, -1.923, 10.834], [-4.872, 0.82, 10.91], [-3.168, 3.75, 10.9], [-6.052, -1.078, 12.264], [-7.136, -2.83, 12.481], [-5.04, -4.879, 12.455], [-7.818, -4.831, 12.53], [-2.024, 1.368, 12.533], [-3.502, -2.529, 12.808], [-8.901, -1.899, 12.947], [-2.79, 3.872, 12.999], [-8.086, -7.424, 13.723], [-4.352, 1.649, 13.81], [-6.146, -3.068, 14.269], [-2.071, -0.627, 14.405], [-4.663, -0.897, 14.45], [-8.688, -4.013, 14.716], [-6.984, 0.255, 14.73], [-6.772, -5.703, 15.17], [-1.616, 2.072, 15.557], [-8.131, -1.882, 15.569], [-3.34, -2.588, 15.96], [-3.947, 3.219, 15.982], [-10.462, -2.892, 16.087], [-5.39, -4.065, 16.491], [-4.113, 0.635, 16.476], [-5.974, -1.653, 16.885], [-7.84, -3.87, 17.275], [-6.53, 0.742, 17.318], [-1.57, -0.314, 17.625], [-8.02, -6.46, 17.725], [-8.592, -0.714, 17.849], [-3.845, -1.355, 18.178], [-2.392, 2.955, 18.183], [-5.236, 2.474, 18.597], [-4.911, -3.526, 18.992], [-3.442, 0.781, 19.034], [-9.906, -2.598, 19.367], [-7.283, -2.4, 19.489], [-5.729, -0.272, 19.565], [-3.945, 4.204, 19.883], [-7.455, -4.996, 19.935], [-1.325, 1.072, 20.347]]}, "structure_relaxed_in_r2scan": {"lattice_angstrom": [[-3.188, 5.523, 0.0], [-7.971, -8.284, 0.0], [2.273, -0.738, 36.474]], "species": ["Si", "Ta", "Ta", "Si", "Ta", "Ta", "Si", "Ta", "Ta", "Si", "Ta", "Si", "Ta", "Ta", "Si", "Ta", "Ga", "N", "N", "Ga", "Ga", "Ga", "N", "Ga", "Ga", "Ga", "N", "N", "N", "N", "Ga", "N", "Ga", "N", "Ga", "Ga", "Ga", "N", "Ga", "Ga", "Ga", "N", "N", "N", "N", "N", "N", "Ga", "Ga", "Ga", "Ga", "Ga", "Ga", "Ga", "Ga", "Ga", "N", "N", "N", "N", "N", "N", "N", "N", "Ga", "Ga", "Ga", "Ga", "Ga", "Ga", "Ga", "Ga", "N", "N", "N", "N", "N", "N", "N", "N", "Ga", "Ga", "Ga", "Ga", "Ga", "Ga", "Ga", "Ga", "N", "N", "N", "N", "N", "N", "N", "N", "Ga", "Ga", "Ga", "Ga", "Ga", "Ga", "Ga", "Ga", "N", "N", "N", "N", "N", "N", "N", "N", "Ga", "Ga", "Ga", "Ga", "Ga", "Ga", "Ga", "Ga", "N", "N", "N", "N", "N", "N", "N", "N", "Ga", "Ga", "Ga", "Ga", "Ga", "Ga", "Ga", "Ga", "N", "N", "N", "N", "N", "N", "N", "N", "Ga", "Ga", "Ga", "Ga", "Ga", "Ga", "Ga", "N", "Ga", "N", "N", "N", "N", "N", "N", "N", "Ta", "N", "Si", "Ta", "Si", "Ta", "Ta", "Ta", "Si", "Ta", "Ta", "Ta", "Si", "Si", "Ta", "Ta", "Ta", "Si", "Ta", "Si", "Ta", "Si", "Ta", "Ta", "Ta", "Si", "Ta", "Si", "Ta", "Si", "Ta", "Ta", "Ta", "Si", "Ta", "Si", "Ta", "Si", "Ta", "Ta"], "cartesian_positions_angstrom": [[-0.979, -1.273, -15.628], [-5.457, -0.441, -15.679], [-7.171, -5.176, -15.29], [-5.62, -3.088, -15.23], [-3.043, -2.758, -15.154], [-7.937, -1.939, -14.81], [-1.491, 2.123, -14.583], [-7.657, -7.883, -14.306], [-2.624, -0.061, -13.975], [-9.03, -4.016, -13.791], [-4.235, -4.84, -13.74], [-4.881, 1.181, -13.517], [-3.421, 3.308, -13.317], [-5.067, -1.538, -13.215], [-6.2, -6.294, -13.098], [-6.731, -3.827, -12.808], [-8.015, -8.29, -11.472], [-3.235, 3.453, -11.272], [-6.408, -1.958, -9.97], [-3.267, -0.293, -11.125], [-6.368, -0.18, -10.899], [-4.834, -2.93, -10.82], [-7.886, -4.589, -10.95], [-4.864, 2.479, -10.906], [-6.3, -5.695, -10.71], [-9.547, -5.658, -10.677], [-1.605, 0.64, -10.516], [-3.167, -2.057, -10.161], [-9.712, -2.004, -10.104], [-4.739, 0.732, -10.151], [-8.036, -2.845, -10.301], [-4.761, -4.758, -10.045], [-1.618, 0.721, -8.52], [-9.613, -5.573, -8.769], [-4.772, 0.815, -8.208], [-3.156, -1.942, -8.202], [-9.67, -1.906, -8.111], [-8.039, -2.834, -7.489], [-4.807, -4.675, -8.115], [-8.248, -4.792, -7.651], [-3.056, 3.532, -7.79], [-4.742, 2.661, -7.497], [-3.152, -0.073, -7.578], [-6.464, -5.583, -7.468], [-4.76, -2.829, -7.47], [-0.085, -0.074, -7.522], [-6.382, -0.054, -7.462], [-6.37, -1.907, -8.049], [-7.981, -2.76, -5.488], [-6.358, -0.011, -5.518], [-4.797, 2.73, -5.507], [-6.367, -5.538, -5.482], [-4.769, -2.779, -5.518], [-3.162, -0.002, -5.586], [-9.567, -5.459, -5.547], [-0.061, 0.021, -5.522], [-9.589, -1.859, -4.883], [-4.767, -4.62, -4.875], [-3.188, -1.84, -4.89], [-7.926, -4.58, -4.82], [-6.372, -1.852, -4.883], [-4.762, 0.895, -4.886], [-3.236, 3.708, -4.851], [-1.62, 0.958, -4.88], [-9.565, -1.841, -2.917], [-4.783, -4.602, -2.917], [-3.188, -1.841, -2.917], [-7.971, -4.602, -2.917], [-6.377, -1.841, -2.917], [-4.783, 0.92, -2.917], [-3.188, 3.682, -2.917], [-1.594, 0.92, -2.917], [-7.971, -2.761, -2.277], [-6.377, 0.0, -2.277], [-4.783, 2.761, -2.277], [-6.377, -5.522, -2.277], [-4.783, -2.761, -2.277], [-3.188, 0.0, -2.277], [-9.565, -5.522, -2.277], [0.0, 0.0, -2.277], [-7.971, -2.761, -0.32], [-6.377, 0.0, -0.32], [-4.783, 2.761, -0.32], [-6.377, -5.522, -0.32], [-4.783, -2.761, -0.32], [-3.188, 0.0, -0.32], [-9.565, -5.522, -0.32], [0.0, 0.0, -0.32], [-9.565, -1.841, 0.32], [-4.783, -4.602, 0.32], [-3.188, -1.841, 0.32], [-7.971, -4.602, 0.32], [-6.377, -1.841, 0.32], [-4.783, 0.92, 0.32], [-3.188, 3.682, 0.32], [-1.594, 0.92, 0.32], [-9.565, -1.841, 2.277], [-4.783, -4.602, 2.277], [-3.188, -1.841, 2.277], [-7.971, -4.602, 2.277], [-6.377, -1.841, 2.277], [-4.783, 0.92, 2.277], [-3.188, 3.682, 2.277], [-1.594, 0.92, 2.277], [-7.971, -2.761, 2.917], [-6.377, 0.0, 2.917], [-4.783, 2.761, 2.917], [-6.377, -5.522, 2.917], [-4.783, -2.761, 2.917], [-3.188, 0.0, 2.917], [-9.565, -5.522, 2.917], [0.0, 0.0, 2.917], [-7.975, -2.768, 4.868], [-6.367, 0.005, 4.867], [-4.775, 2.767, 4.87], [-6.392, -5.534, 4.857], [-4.776, -2.751, 4.86], [-3.177, -0.003, 4.876], [-9.579, -5.527, 4.886], [-0.011, -0.004, 4.875], [-9.576, -1.852, 5.499], [-4.795, -4.601, 5.445], [-3.175, -1.843, 5.528], [-7.979, -4.612, 5.502], [-6.376, -1.841, 5.482], [-4.762, 0.93, 5.507], [-3.198, 3.689, 5.547], [-1.596, 0.916, 5.544], [-4.807, -4.592, 7.365], [-9.584, -1.87, 7.448], [-4.732, 0.951, 7.46], [-6.376, -1.837, 7.429], [-7.986, -4.619, 7.456], [-3.149, -1.853, 7.493], [-3.216, 3.702, 7.522], [-1.603, 0.906, 7.516], [-6.381, 0.048, 7.933], [-4.77, -2.774, 8.033], [-6.366, -5.541, 8.043], [-7.972, -2.771, 8.041], [-1.622, 2.762, 8.106], [-3.193, -0.027, 8.173], [-0.007, 0.019, 8.204], [-4.766, 2.75, 8.234], [-6.371, 0.143, 9.815], [-4.778, -2.766, 9.962], [-6.335, -5.624, 9.976], [-7.932, -2.763, 9.993], [-1.672, 2.789, 10.048], [-3.242, -0.062, 10.168], [-7.966, -8.239, 10.223], [-6.328, -1.711, 10.339], [-4.724, 2.7, 10.294], [-7.956, -4.668, 10.519], [-4.799, -4.598, 10.629], [-9.465, -1.869, 10.775], [-1.694, 0.965, 10.788], [-3.215, -1.931, 10.824], [-4.856, 0.792, 10.815], [-3.161, 3.753, 10.894], [-6.028, -1.072, 12.282], [-7.106, -2.833, 12.475], [-5.029, -4.834, 12.482], [-7.773, -4.792, 12.534], [-2.056, 1.373, 12.559], [-3.49, -2.477, 12.815], [-8.852, -1.878, 13.021], [-2.806, 3.884, 13.091], [-8.082, -7.37, 13.732], [-4.345, 1.727, 13.905], [-6.148, -3.015, 14.323], [-2.046, -0.596, 14.454], [-4.645, -0.889, 14.505], [-8.68, -3.995, 14.753], [-6.966, 0.28, 14.764], [-6.777, -5.686, 15.253], [-1.611, 2.091, 15.62], [-8.116, -1.856, 15.611], [-3.321, -2.568, 16.024], [-3.927, 3.275, 16.048], [-10.446, -2.844, 16.127], [-5.384, -4.04, 16.534], [-4.094, 0.678, 16.523], [-5.973, -1.627, 16.952], [-7.835, -3.84, 17.34], [-6.514, 0.773, 17.372], [-1.553, -0.289, 17.711], [-8.007, -6.443, 17.813], [-8.592, -0.678, 17.897], [-3.844, -1.327, 18.232], [-2.369, 2.99, 18.246], [-5.228, 2.509, 18.655], [-4.91, -3.507, 19.067], [-3.434, 0.817, 19.096], [-9.887, -2.578, 19.466], [-7.278, -2.367, 19.544], [-5.736, -0.242, 19.627], [-3.939, 4.225, 19.953], [-7.458, -4.967, 20.025], [-1.326, 1.094, 20.428]]}}, {"contact_face": "(100)", "contact_strains_percent": [-2.3, -6.9], "area_angstrom2": 70.4, "formula": "Ga64N70Si22Ta41", "electron_barrier_eV": 0.5, "hole_barrier_eV": 2.66, "interface_energy_J_per_m2": 1.78, "rough_electron_barrier_at_the_opposite_face_eV": 0.19, "k_mesh": [4, 2, 1], "largest_force_eV_per_angstrom": 0.079, "relaxation_settled": true, "thickest_mixed_layer_angstrom": 0.4, "contact_atoms": 63, "contact_atoms_over_3.6_angstrom_from_the_semiconductors": 39, "structure_from_the_learned_potential": {"lattice_angstrom": [[6.377, 0.0, 0.0], [0.0, 11.045, 0.0], [-1.921, 5.633, 35.68]], "species": ["Ta", "Ta", "Ta", "Ta", "Si", "Si", "Si", "Si", "Ta", "Ta", "Ta", "Si", "Ta", "Ta", "Ta", "N", "N", "N", "Ta", "N", "N", "Ga", "N", "Ga", "Ga", "N", "N", "N", "Ga", "N", "Ga", "N", "Ga", "Ga", "N", "Ga", "N", "Ga", "Ga", "Ga", "Ga", "Ga", "Ga", "Ga", "Ga", "N", "N", "N", "N", "N", "N", "N", "N", "Ga", "Ga", "Ga", "Ga", "Ga", "Ga", "Ga", "Ga", "N", "N", "N", "N", "N", "N", "N", "N", "Ga", "Ga", "Ga", "Ga", "Ga", "Ga", "Ga", "Ga", "N", "N", "N", "N", "N", "N", "N", "N", "Ga", "Ga", "Ga", "Ga", "Ga", "Ga", "Ga", "Ga", "N", "N", "N", "N", "N", "N", "N", "N", "Ga", "Ga", "Ga", "Ga", "Ga", "Ga", "Ga", "Ga", "N", "N", "N", "N", "N", "N", "N", "N", "Ga", "Ga", "Ga", "Ga", "Ga", "Ga", "Ga", "Ga", "N", "N", "N", "N", "N", "N", "N", "N", "Ga", "Ga", "Ga", "Ga", "Ga", "Ga", "Ga", "Ga", "N", "N", "N", "N", "N", "N", "N", "N", "Ta", "Si", "Ta", "Ta", "Ta", "N", "Ta", "Ta", "Si", "Si", "Si", "Si", "Ta", "Ta", "Ta", "Ta", "Ta", "Ta", "Ta", "Ta", "Si", "Si", "Si", "Ta", "Ta", "Si", "Si", "Si", "Ta", "Ta", "Ta", "Ta", "Ta", "Ta", "Ta", "Ta", "Si", "Si", "Si", "Ta", "Ta", "Si", "Si", "Si", "Ta", "Ta", "Ta", "Ta"], "cartesian_positions_angstrom": [[2.218, 10.09, -13.248], [4.259, 4.583, -13.287], [4.289, 7.853, -13.26], [2.216, 2.312, -13.18], [2.409, 6.248, -13.096], [4.117, 0.676, -12.85], [0.124, 8.888, -12.085], [0.082, 3.552, -12.179], [-0.035, 6.234, -12.048], [0.065, 0.613, -11.841], [4.293, 2.558, -11.05], [2.472, 0.546, -11.005], [4.286, 9.769, -11.096], [2.189, 4.73, -11.182], [2.194, 7.824, -11.188], [6.171, 9.736, -10.383], [5.631, 1.485, -9.906], [1.34, 6.304, -10.136], [1.141, 2.451, -10.083], [3.048, 3.548, -9.814], [3.153, 8.839, -9.836], [1.511, 6.454, -8.204], [1.552, 2.713, -7.494], [3.189, 9.174, -7.998], [3.18, 3.671, -7.944], [-0.034, 5.531, -7.458], [1.525, 8.288, -7.534], [0.082, -0.041, -7.474], [0.013, 9.277, -8.342], [3.122, 5.562, -7.493], [1.717, 0.802, -8.097], [3.339, 11.034, -7.491], [4.938, 0.98, -8.135], [-0.09, 3.732, -8.177], [4.852, 8.313, -7.514], [4.746, 6.467, -7.789], [4.777, 2.781, -7.386], [0.001, 5.509, -5.469], [1.561, 8.289, -5.551], [0.027, -0.018, -5.516], [1.566, 2.734, -5.498], [3.147, 5.531, -5.471], [4.808, 8.315, -5.491], [3.235, 0.007, -5.505], [4.785, 2.756, -5.464], [4.768, 6.448, -4.916], [6.384, 9.206, -4.868], [4.816, 0.912, -4.875], [6.378, 3.68, -4.868], [1.572, 6.46, -4.886], [3.181, 9.194, -4.92], [1.62, 0.901, -4.891], [3.164, 3.682, -4.897], [4.783, 6.443, -2.917], [6.377, 9.204, -2.917], [4.783, 0.92, -2.917], [6.377, 3.682, -2.917], [1.594, 6.443, -2.917], [3.188, 9.204, -2.917], [1.594, 0.92, -2.917], [3.188, 3.682, -2.917], [0.0, 5.522, -2.277], [1.594, 8.284, -2.277], [0.0, 0.0, -2.277], [1.594, 2.761, -2.277], [3.188, 5.522, -2.277], [4.783, 8.284, -2.277], [3.188, 0.0, -2.277], [4.783, 2.761, -2.277], [0.0, 5.522, -0.32], [1.594, 8.284, -0.32], [0.0, 0.0, -0.32], [1.594, 2.761, -0.32], [3.188, 5.522, -0.32], [4.783, 8.284, -0.32], [3.188, 0.0, -0.32], [4.783, 2.761, -0.32], [4.783, 6.443, 0.32], [6.377, 9.204, 0.32], [4.783, 0.92, 0.32], [6.377, 3.682, 0.32], [1.594, 6.443, 0.32], [3.188, 9.204, 0.32], [1.594, 0.92, 0.32], [3.188, 3.682, 0.32], [4.783, 6.443, 2.277], [6.377, 9.204, 2.277], [4.783, 0.92, 2.277], [6.377, 3.682, 2.277], [1.594, 6.443, 2.277], [3.188, 9.204, 2.277], [1.594, 0.92, 2.277], [3.188, 3.682, 2.277], [0.0, 5.522, 2.917], [1.594, 8.284, 2.917], [0.0, 0.0, 2.917], [1.594, 2.761, 2.917], [3.188, 5.522, 2.917], [4.783, 8.284, 2.917], [3.188, 0.0, 2.917], [4.783, 2.761, 2.917], [0.01, 5.526, 4.86], [1.594, 8.287, 4.852], [0.001, 0.002, 4.854], [1.596, 2.766, 4.86], [3.192, 5.516, 4.853], [4.778, 8.288, 4.864], [3.184, 0.011, 4.86], [4.781, 2.766, 4.87], [4.782, 6.435, 5.498], [6.379, 9.207, 5.51], [4.787, 0.918, 5.516], [6.381, 3.684, 5.514], [1.61, 6.447, 5.51], [3.177, 9.216, 5.506], [1.585, 0.928, 5.523], [3.182, 3.684, 5.542], [4.777, 6.416, 7.425], [3.142, 9.23, 7.437], [4.8, 0.905, 7.449], [0.019, 3.689, 7.447], [1.642, 6.458, 7.444], [0.013, 9.2, 7.444], [1.567, 0.942, 7.459], [3.168, 3.69, 7.494], [4.751, 8.277, 7.996], [0.03, 5.548, 8.057], [4.79, 2.755, 8.068], [3.175, 0.041, 8.09], [1.587, 8.276, 8.139], [0.004, 11.022, 8.165], [1.576, 2.76, 8.179], [3.21, 5.527, 8.191], [4.698, 8.313, 9.858], [4.828, 2.784, 9.958], [0.129, 5.623, 9.95], [3.12, 0.119, 10.0], [1.571, 8.254, 10.11], [0.044, 10.928, 10.132], [1.511, 2.757, 10.145], [3.241, 5.553, 10.182], [3.156, 9.307, 10.561], [6.317, 3.8, 10.651], [4.808, 0.927, 10.699], [3.208, 3.64, 10.703], [6.265, 9.04, 10.718], [4.911, 6.44, 10.793], [1.653, 6.44, 10.855], [1.561, 0.921, 10.897], [5.503, 7.811, 12.428], [5.171, 0.822, 12.473], [5.631, 4.617, 12.458], [3.35, 9.697, 12.566], [3.429, 2.905, 12.599], [3.353, 7.668, 12.791], [1.618, 6.458, 13.14], [1.277, 0.819, 13.223], [1.127, 9.143, 13.585], [1.293, 3.674, 13.608], [3.57, 0.796, 14.191], [5.494, 6.262, 14.373], [5.465, 10.21, 14.58], [5.542, 2.419, 14.574], [3.532, 4.693, 14.698], [3.596, 7.914, 14.802], [0.285, 4.633, 15.833], [2.378, 2.463, 15.727], [2.377, 10.16, 15.724], [0.28, 7.997, 15.814], [0.516, 0.78, 15.911], [2.126, 6.317, 15.976], [4.522, 9.104, 16.9], [4.528, 6.301, 16.918], [4.507, 0.798, 16.803], [4.512, 3.539, 16.856], [2.15, 0.788, 17.678], [0.517, 6.325, 17.766], [0.285, 2.461, 17.931], [2.391, 7.974, 17.99], [2.387, 4.658, 17.987], [0.289, 10.161, 17.937], [3.459, 10.172, 19.108], [5.567, 7.987, 19.152], [5.574, 4.649, 19.138], [3.466, 2.454, 19.083], [3.699, 6.308, 19.4], [5.336, 0.783, 19.306], [1.354, 3.565, 20.218], [1.331, 0.793, 20.15], [1.334, 6.319, 20.263], [1.329, 9.067, 20.233], [5.325, 6.33, 21.155], [3.71, 0.799, 21.072], [3.459, 7.976, 21.354], [5.566, 2.477, 21.233], [5.563, 10.164, 21.284], [3.496, 4.652, 21.387]]}, "structure_relaxed_in_r2scan": {"lattice_angstrom": [[6.377, 0.0, 0.0], [0.0, 11.045, 0.0], [-1.81, 5.59, 35.782]], "species": ["Ta", "Ta", "Ta", "Ta", "Si", "Si", "Si", "Si", "Ta", "Ta", "Ta", "Si", "Ta", "Ta", "Ta", "N", "N", "N", "Ta", "N", "N", "Ga", "N", "Ga", "Ga", "N", "N", "N", "Ga", "N", "Ga", "N", "Ga", "Ga", "N", "Ga", "N", "Ga", "Ga", "Ga", "Ga", "Ga", "Ga", "Ga", "Ga", "N", "N", "N", "N", "N", "N", "N", "N", "Ga", "Ga", "Ga", "Ga", "Ga", "Ga", "Ga", "Ga", "N", "N", "N", "N", "N", "N", "N", "N", "Ga", "Ga", "Ga", "Ga", "Ga", "Ga", "Ga", "Ga", "N", "N", "N", "N", "N", "N", "N", "N", "Ga", "Ga", "Ga", "Ga", "Ga", "Ga", "Ga", "Ga", "N", "N", "N", "N", "N", "N", "N", "N", "Ga", "Ga", "Ga", "Ga", "Ga", "Ga", "Ga", "Ga", "N", "N", "N", "N", "N", "N", "N", "N", "Ga", "Ga", "Ga", "Ga", "Ga", "Ga", "Ga", "Ga", "N", "N", "N", "N", "N", "N", "N", "N", "Ga", "Ga", "Ga", "Ga", "Ga", "Ga", "Ga", "Ga", "N", "N", "N", "N", "N", "N", "N", "N", "Ta", "Si", "Ta", "Ta", "Ta", "N", "Ta", "Ta", "Si", "Si", "Si", "Si", "Ta", "Ta", "Ta", "Ta", "Ta", "Ta", "Ta", "Ta", "Si", "Si", "Si", "Ta", "Ta", "Si", "Si", "Si", "Ta", "Ta", "Ta", "Ta", "Ta", "Ta", "Ta", "Ta", "Si", "Si", "Si", "Ta", "Ta", "Si", "Si", "Si", "Ta", "Ta", "Ta", "Ta"], "cartesian_positions_angstrom": [[2.168, 10.038, -13.285], [4.234, 4.535, -13.3], [4.273, 7.772, -13.263], [2.176, 2.257, -13.22], [2.377, 6.182, -13.132], [4.069, 0.622, -12.886], [0.1, 8.816, -12.09], [0.026, 3.477, -12.223], [-0.026, 6.158, -12.096], [0.022, 0.569, -11.859], [4.261, 2.45, -11.029], [2.436, 0.492, -11.08], [4.242, 9.715, -11.145], [2.141, 4.641, -11.218], [2.158, 7.755, -11.203], [6.11, 9.754, -10.404], [5.615, 1.496, -9.893], [1.336, 6.235, -10.152], [1.14, 2.391, -10.079], [3.046, 3.509, -9.831], [3.116, 8.794, -9.864], [1.513, 6.449, -8.231], [1.583, 2.728, -7.445], [3.172, 9.179, -8.044], [3.199, 3.669, -7.956], [-0.027, 5.548, -7.439], [1.513, 8.288, -7.537], [0.08, -0.04, -7.456], [-0.009, 9.292, -8.374], [3.127, 5.564, -7.481], [1.714, 0.822, -8.1], [3.335, 11.032, -7.484], [4.945, 0.984, -8.133], [-0.05, 3.747, -8.198], [4.832, 8.32, -7.507], [4.752, 6.47, -7.815], [4.798, 2.789, -7.379], [0.003, 5.513, -5.481], [1.554, 8.289, -5.569], [0.026, -0.018, -5.523], [1.572, 2.737, -5.508], [3.149, 5.532, -5.485], [4.801, 8.318, -5.512], [3.232, 0.007, -5.522], [4.79, 2.762, -5.475], [4.768, 6.453, -4.892], [6.378, 9.203, -4.857], [4.814, 0.915, -4.86], [6.381, 3.685, -4.85], [1.577, 6.462, -4.871], [3.175, 9.195, -4.903], [1.619, 0.904, -4.871], [3.17, 3.688, -4.873], [4.783, 6.443, -2.917], [6.377, 9.204, -2.917], [4.783, 0.92, -2.917], [6.377, 3.682, -2.917], [1.594, 6.443, -2.917], [3.188, 9.204, -2.917], [1.594, 0.92, -2.917], [3.188, 3.682, -2.917], [0.0, 5.522, -2.277], [1.594, 8.284, -2.277], [0.0, 0.0, -2.277], [1.594, 2.761, -2.277], [3.188, 5.522, -2.277], [4.783, 8.284, -2.277], [3.188, 0.0, -2.277], [4.783, 2.761, -2.277], [0.0, 5.522, -0.32], [1.594, 8.284, -0.32], [0.0, 0.0, -0.32], [1.594, 2.761, -0.32], [3.188, 5.522, -0.32], [4.783, 8.284, -0.32], [3.188, 0.0, -0.32], [4.783, 2.761, -0.32], [4.783, 6.443, 0.32], [6.377, 9.204, 0.32], [4.783, 0.92, 0.32], [6.377, 3.682, 0.32], [1.594, 6.443, 0.32], [3.188, 9.204, 0.32], [1.594, 0.92, 0.32], [3.188, 3.682, 0.32], [4.783, 6.443, 2.277], [6.377, 9.204, 2.277], [4.783, 0.92, 2.277], [6.377, 3.682, 2.277], [1.594, 6.443, 2.277], [3.188, 9.204, 2.277], [1.594, 0.92, 2.277], [3.188, 3.682, 2.277], [0.0, 5.522, 2.917], [1.594, 8.284, 2.917], [0.0, 0.0, 2.917], [1.594, 2.761, 2.917], [3.188, 5.522, 2.917], [4.783, 8.284, 2.917], [3.188, 0.0, 2.917], [4.783, 2.761, 2.917], [0.008, 5.524, 4.873], [1.593, 8.282, 4.863], [0.002, -0.001, 4.866], [1.597, 2.764, 4.874], [3.192, 5.514, 4.867], [4.778, 8.285, 4.879], [3.183, 0.008, 4.87], [4.781, 2.763, 4.882], [4.783, 6.433, 5.493], [6.382, 9.205, 5.496], [4.787, 0.915, 5.505], [6.381, 3.682, 5.506], [1.609, 6.443, 5.504], [3.175, 9.216, 5.49], [1.587, 0.926, 5.514], [3.185, 3.681, 5.532], [4.779, 6.416, 7.446], [3.142, 9.225, 7.439], [4.797, 0.9, 7.457], [0.018, 3.688, 7.461], [1.635, 6.446, 7.462], [0.016, 9.195, 7.449], [1.573, 0.935, 7.473], [3.175, 3.685, 7.504], [4.752, 8.288, 7.955], [0.028, 5.536, 8.059], [4.795, 2.746, 8.062], [3.179, 0.03, 8.086], [1.591, 8.271, 8.12], [0.003, 11.021, 8.139], [1.581, 2.758, 8.149], [3.207, 5.519, 8.17], [4.704, 8.328, 9.842], [4.828, 2.766, 9.978], [0.09, 5.609, 9.998], [3.118, 0.095, 10.029], [1.566, 8.247, 10.13], [0.04, 10.924, 10.131], [1.525, 2.756, 10.138], [3.244, 5.546, 10.199], [3.159, 9.29, 10.564], [6.323, 3.776, 10.646], [4.796, 0.914, 10.721], [3.22, 3.624, 10.687], [6.269, 9.053, 10.68], [4.882, 6.532, 10.648], [1.639, 6.426, 10.848], [1.548, 0.921, 10.827], [5.494, 7.674, 12.408], [5.216, 0.728, 12.5], [5.733, 4.316, 12.596], [3.361, 9.567, 12.599], [3.44, 2.81, 12.598], [3.501, 7.481, 12.787], [1.692, 6.346, 13.184], [1.294, 0.769, 13.254], [1.18, 9.03, 13.622], [1.392, 3.552, 13.747], [3.606, 0.7, 14.196], [5.563, 6.127, 14.373], [5.522, 10.128, 14.595], [5.592, 2.299, 14.621], [3.608, 4.596, 14.762], [3.634, 7.797, 14.832], [0.358, 4.537, 15.903], [2.465, 2.344, 15.788], [2.449, 10.068, 15.759], [0.353, 7.87, 15.824], [0.582, 0.67, 15.954], [2.187, 6.203, 16.019], [4.598, 8.992, 16.939], [4.601, 6.202, 16.937], [4.576, 0.686, 16.845], [4.591, 3.436, 16.93], [2.216, 0.68, 17.728], [0.585, 6.22, 17.815], [0.354, 2.334, 18.002], [2.463, 7.846, 18.044], [2.458, 4.572, 18.06], [0.349, 10.079, 17.995], [3.534, 10.09, 19.135], [5.631, 7.858, 19.196], [5.649, 4.561, 19.204], [3.537, 2.324, 19.129], [3.772, 6.2, 19.459], [5.406, 0.68, 19.364], [1.434, 3.453, 20.284], [1.399, 0.689, 20.223], [1.401, 6.216, 20.327], [1.401, 8.963, 20.279], [5.386, 6.233, 21.24], [3.777, 0.691, 21.145], [3.522, 7.871, 21.418], [5.635, 2.36, 21.281], [5.631, 10.069, 21.328], [3.563, 4.548, 21.459]]}}], "notes_on_the_results": {"notes": ["in cell 2 the two interfaces together hold much more N than the semiconductor's formula gives, as the search could add and remove atoms; a real contact with less N to draw on could have another barrier", "the search could add or remove atoms at the chemical potentials given, as if from a reservoir, and the interface energy includes what that gained; had the two crystals been their only source, with pure elements left over, the same cells would give 2.69 J/m², or less if those elements reacted in turn"]}, "run_times": ["structure search with the learned potential PET-MAD, 2 runs (197 to 200 atoms): 672 to 794 s each on 16 vCPUs (AMD EPYC, Intel Xeon).", "r²SCAN relaxation in our DFT code, 2 runs (197 to 200 atoms): 587 to 606 s each on 16 vCPUs (AMD EPYC).", "r²SCAN single point in our DFT code (200 atoms): 1,025 s on 16 vCPUs (Intel Xeon).", "r²SCAN single point in our DFT code (197 atoms): 129 s on 16 vCPUs (AMD EPYC)."]}